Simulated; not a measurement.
{"formula": "ZrO2", "space_group": "Pca2_1", "property": "point defect", "of": {"defect": "interstitial Mg"}, "method": {"name": "HSE06 supercell at one k-point, with the atoms relaxed from where r²SCAN left them after a search in PBEsol, and corrected for its size, with r²SCAN's changes of energy in a larger supercell of 192 atoms", "program": "VASP 6.6.1, with our DFT code for the band gap and the permittivities, and pydefect 0.10.1 for the correction", "known_error": "This sort of defect wasn't checked systematically, but donors' levels deeper than 0.1 eV were 0.3 eV from measured ones on average, and anion vacancies' 0.5 eV; those tests had no larger supercell and no relaxation in the hybrid. This method failed a later check on impurities of many sorts, though it would have passed without the cases in Ge. It missed 11 of 52 measured levels, and we allowed at most a fifth. With each missed one put at a band edge, it was off by 17% of the gap on average, and a guess of mid-gap by 24%. That leaves out 54 more, which it hadn't settled or hadn't been run for. Of the 33 in hosts other than Ge it missed 2, and was off by 9%, against that guess's 24%."}, "notes": ["Charges from +2 to −2 were calculated, in a supercell of 96 atoms whose images lie 10.6 Å apart. There, at one mean-value k-point, away from Γ, VASP relaxed 23 defect structures with PBEsol, and then, with r²SCAN, the best at each charge that the defect held. A relaxation stops, often at its first step in the second functional, once it is predicted to gain under 4 meV more in the first or 8 meV in the second, and that gain is counted. One that runs out of steps may have up to 50 meV left. The size correction (after Kumagai and Oba) uses a static permittivity of 22 to 28 by axis.", "Only its likeliest places were calculated, so a lower one may have been missed. Only the nearest neighbours are listed, so longer bonds may be left out.", "The remaining notes are on the crystal's structure and ground state.", "The gap in r²SCAN is typically 20 to 30% too narrow, by our tests."], "caution": "Some of these results are doubtful; see the notes after them.", "values": {"host_band_gap_eV": 5.51, "stable_charges": [2, 1], "further_charges_may_be_stable": true, "transition_levels": [{"charges": "+2/+1", "above_valence_band_eV": 4.76, "below_conduction_band_eV": 0.74}], "capture_of_a_carrier": {"charge_before": 1, "captures": "hole", "zero_phonon_line_eV": 4.76, "relaxation_energy_eV": 1.23, "mean_phonon_energy_meV": 59, "huang_rhys_factor": 20.7, "classical_barrier_to_nonradiative_capture_eV": 2.53, "emission_peak_if_radiative_eV": 3.53, "emission_width_at_300_K_eV": 0.7}}, "structure": {"cell": {"a": 5.287, "b": 5.073, "c": 5.098}, "sites": [["Zr", "4a", 0.0306, 0.2336, 0], ["O", "4a", 0.1342, 0.4323, 0.3582], ["O", "4a", 0.2294, 0.9637, 0.7512]], "relaxed_in": "r²SCAN", "starting_structure": "a calculated one from the Materials Project"}, "ground_state": {"method": "r²SCAN", "program": "our DFT code", "energy_above_hull_meV_per_atom": 17, "magnetic_order": "none"}, "notes_on_the_results": {"notes": ["VASP then relaxed the perfect cell and six of the defect's structures in HSE06, on the same lattice. The perfect cell's atoms moved by up to 0.02 Å, which gained 0.04 eV, and the defect's structures were given the same moves beforehand. The valence-band top is the perfect cell's highest level, moved by r²SCAN's step from its k-point to the true top. The gap of 5.51 eV is HSE06's by our DFT code on r²SCAN's structure, plus the 0.01 eV by which relaxing widened it at the cell's k-point.", "The study in r²SCAN has these doubts. A charge more negative than 0 would be unusual for this defect, and isn't counted. By this method an electron also traps itself in the perfect crystal, by perhaps 0.28 eV, so no more than the rest of its depth binds it to the defect. Whether a charge more negative than +1 is stable isn't known, since that turns on an energy that this method can't give. The hybrid started only from its structures, so a level beside a charge of −2 isn't settled here either.", "With r²SCAN, VASP also relaxed the states that are stable or nearly so in a larger supercell, of 192 atoms whose images lie 14.4 Å apart, and corrected them likewise. That changed their energies by +0.09 eV at +2, +0.03 eV at +1, +0.02 eV at 0, +0.04 eV at −1 and +0.10 eV at −2. HSE06 wasn't run in that cell, and its energies at those charges are given the same changes.", "As the Fermi level rises through the gap, the defect's charge seems to go from +2 to +1, then −2. (+2/+1) lies 4.76 eV above the valence-band top and 0.74 eV below the conduction-band bottom. (+1/−2) isn't settled, and came out 4.97 eV above the valence-band top and 0.54 eV below the conduction-band bottom. It takes more than one electron at once, but there the charge 0 lies 0.03 eV higher and −1 lies 0.08 eV higher, so near that a negative U isn't shown.", "Counting from the valence-band top, the study from r²SCAN's energies, in HSE06's gap of 5.50 eV on r²SCAN's structure, has (+2/+1) at 4.56 eV; (+1/−2) at 4.88 eV. That study's energy at a charge of +1 isn't plain r²SCAN's, whose self-interaction tends to spread a carrier. The trapped electron's energy is taken from its orbital, as calculated in the same structure without that carrier. Not all of that study's levels are settled.", "At a charge of +2, it has 6 O at 1.89 to 2.10 Å. At a charge of +1, with one unpaired electron and 79% of the atoms' spin on two Zr, it has 6 O at 1.90 to 2.19 Å. At a charge of −2, it has 5 O at 1.93 to 2.04 Å, and 2 Zr atoms have moved 0.7 Å away from it.", "At a charge of 0 it can rearrange, but the best such structure that was found misses being stable by 0.03 eV where it comes nearest: it has 5 O at 1.90 to 2.04 Å.", "The defect's own relaxation in HSE06 gained 0.03 eV at +2, 0.03 eV at +1, 0.02 eV at 0, 0.03 eV at −1 and 0.03 eV at −2. With self-interaction taken out, the study in r²SCAN traps an electron 0.93 eV from the conduction-band bottom, at a charge of +1. Methods can differ by half an eV or more on such a carrier, even on one structure.", "At a charge of +1 the defect can capture a hole from the valence-band top, which frees 4.76 eV. The atoms then move, by 3.3 amu^½ Å in mass-weighted distance, and give 1.23 eV to phonons, so the emission peaks at 3.53 eV. Of that relaxation, 0.29 eV is the correction for the cell's size, mostly for the ions' polarisation beyond it. The motion and its forces are only those within the cell. By the forces that set off that motion, the phonons' mean energy is 59 meV, and so the Huang–Rhys factor is 21. That makes the band 0.64 eV wide at half its height in the cold, and 0.70 eV at 300 K. The two states' parabolas cross 2.5 eV up, which is the classical barrier to capture without light. Any error in HSE06's gap passes into these energies. Stiff modes rule the phonons' mean energy, so the Huang–Rhys factor is a lower bound. In our one test, HSE06 put the emission of C in GaN 0.6 eV too low.", "At a charge of −2 the defect has more electrons than its kind usually holds. The extra electrons may be trapped on the host's atoms beside it, and no run shows whether they would be lower if trapped far away.", "HSE06 often makes so wide a gap too narrow, by a few tenths of an eV or, in the widest, by over 2 eV, so levels may lie further from one edge or both than is given, and one just inside the true gap may be missed.", "The functionals r²SCAN and HSE06 agree that this defect can turn positive (a donor level), and that it is stable at a charge of +2 and +1. A level counts here however deep it is, and needn't dope the crystal. Further charges may be stable in each. The one level that can be compared is (+2/+1): r²SCAN and HSE06 put it 83% and 86% of the way up their gaps, and differ by 3% of the gap. These results aren't independent: the hybrid starts from r²SCAN's structures and spins and tries no other charge, and r²SCAN takes HSE06's band edges. The defect wasn't calculated in DD-RSH-CAM.", "Across a series of dopants between the atoms in this crystal, r²SCAN and HSE06 agree on the trend of the levels that both give as values. Among 10 dopants, 40 pairs of those levels have the same charges and lie at least 5% of the gap apart in some functional, and both put 40 of these pairs in the same order. That leaves out any level that one of them doesn't settle, on which they may agree less. On whether a dopant can turn positive, negative, both or neither anywhere in the gap, they agree for 10 of the 10 whose stable charges both give. DD-RSH-CAM has too few of those levels to be compared.", "The remaining notes are on the crystal's structure and ground state.", "The crystal lies 17 meV per atom above another structure of this formula, a measured one (COD 2300296) in space group P2_1/c."]}, "run_times": {"this_property": ["Our DFT code, r²SCAN single point (12 atoms, 72 k-points): 4 s on 4 vCPUs (AMD EPYC).", "Our DFT code, HSE06 single point with band energies (12 atoms, 36 k-points, bands at 8 k-points): 55 s on 16 vCPUs (Intel Xeon).", "Our DFT code, r²SCAN single point with band energies (12 atoms, 128 k-points, bands at 4 k-points): 6 s on 4 vCPUs (AMD EPYC).", "Our DFT code, r²SCAN DFPT Γ-point phonons, permittivity and Born charges with their ground state (12 atoms, 72 k-points, further k-points of its own for the field's response): 13 s on 16 vCPUs (AMD EPYC).", "pydefect, finite-size charge corrections, 40 runs: 2 to 7 s each on 4 vCPUs (AMD EPYC), summing to 2.2 min.", "Its runs, timed or not, include those on the perfect crystal, and the semilocal search for the defect's structures."]}}